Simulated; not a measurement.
{"formula": "K2P3", "space_group": "Fmmm", "property": "Seebeck coefficient against doping and temperature", "of": {"carriers": "electrons"}, "method": {"name": "Boltzmann equation at a constant relaxation time, on HSE06's bands with spin–orbit coupling", "program": "The DFT code and BoltzTraP2 26.3.1", "known_error": "In our tests on 16 doped crystals with gaps under 1 eV in r²SCAN, it missed 66 measured coefficients by 20 μV/K in the median, and nine in ten by under 70. Our tests had bands that were fitted to HSE06's levels at fewer k-points."}, "notes": ["Each mass is that of one parabolic band with as many electrons and the same conductivity or Seebeck coefficient.", "The values without an axis are for grains of all orientations side by side.", "While one sign of carrier conducts, the coefficient depends on how the relaxation time changes with energy, and not on its length. The second set of values has scattering in proportion to the density of states, which in doped crystals missed measurements by more, nearly always falling short, and sometimes had the wrong sign.", "Doping only moves the Fermi level in the static crystal's bands, which is crude at 10²¹ per cm³. Phonon drag and polarons are left out, and whether the crystal can be so doped or so heated isn't calculated."], "caution": "The crystal's structure or ground state is in some doubt; see the notes after the results.", "structure": {"cell": {"a": 8.528, "b": 9.277, "c": 14.135}, "sites": [["K", "8f", 0.25, 0.25, 0.25], ["K", "8h", 0, 0.2275, 0], ["P", "8i", 0, 0, 0.3466], ["P", "16n", 0.2184, 0, 0.4238]], "relaxed_in": "r²SCAN+rVV10", "starting_structure": "a calculated one from the Materials Project"}, "values": {"net_doping_per_cm3": [1e+18, 1e+19, 1e+20, 1e+21], "seebeck_coefficient_microvolt_per_K": {"300 K": [-453, -259, -99, -72], "600 K": [-588, -392, -218, -128], "900 K": [-696, -504, -316, -175]}, "seebeck_coefficient_with_scattering_by_density_of_states_microvolt_per_K": {"300 K": [-401, -208, -43, 72], "600 K": [-499, -302, -115, 27], "900 K": [-573, -381, -188, -31]}, "seebeck_coefficient_by_axis_microvolt_per_K": {"a": {"300 K": [-466, -274, -126, -95], "600 K": [-640, -444, -272, -160], "900 K": [-746, -557, -366, -205]}, "b": {"300 K": [-452, -258, -101, -112], "600 K": [-606, -410, -240, -147], "900 K": [-697, -516, -328, -170]}, "c": {"300 K": [-450, -256, -90, -35], "600 K": [-565, -368, -189, -93], "900 K": [-668, -472, -284, -151]}}, "conductivity_over_relaxation_time_1e18_per_ohm_m_s": {"300 K": [0.046, 0.46, 4.0, 15], "600 K": [0.03, 0.3, 2.6, 14], "900 K": [0.019, 0.18, 1.7, 12]}, "conductivity_over_relaxation_time_by_axis_1e18_per_ohm_m_s": {"a": {"300 K": [0.024, 0.24, 2.3, 17], "600 K": [0.02, 0.2, 1.9, 15], "900 K": [0.016, 0.16, 1.6, 14]}, "b": {"300 K": [0.021, 0.21, 1.8, 9.0], "600 K": [0.015, 0.14, 1.3, 8.4], "900 K": [0.0099, 0.097, 0.93, 7.3]}, "c": {"300 K": [0.094, 0.92, 7.8, 20], "600 K": [0.056, 0.55, 4.5, 18], "900 K": [0.03, 0.3, 2.7, 16]}}, "undoped_seebeck_coefficient_microvolt_per_K": {"600 K": 71, "900 K": 173}, "undoped_seebeck_coefficient_with_scattering_by_density_of_states_microvolt_per_K": {"600 K": 24, "900 K": 221}, "undoped_seebeck_coefficient_by_axis_microvolt_per_K": {"a": {"600 K": 396, "900 K": 298}, "b": {"600 K": 724, "900 K": 571}, "c": {"600 K": -915, "900 K": -620}}, "undoped_conductivity_over_relaxation_time_1e18_per_ohm_m_s": {"600 K": 1.8e-05, "900 K": 0.0021}, "undoped_conductivity_over_relaxation_time_by_axis_1e18_per_ohm_m_s": {"a": {"600 K": 1.6e-05, "900 K": 0.0022}, "b": {"600 K": 1.9e-05, "900 K": 0.0025}, "c": {"600 K": 1.8e-05, "900 K": 0.0016}}, "undoped_carriers_of_each_sign_per_cm3": {"600 K": 270000000000000.0, "900 K": 4.3e+16}, "fermi_level_above_the_conduction_band_bottom_eV": {"300 K": [-0.07, -0.01, 0.09, 0.23], "600 K": [-0.22, -0.1, 0.03, 0.19], "900 K": [-0.42, -0.24, -0.06, 0.15]}, "conductivity_mass_in_electron_masses": {"300 K": [0.61, 0.62, 0.71, 1.8], "600 K": [0.94, 0.95, 1.1, 2.0], "900 K": [1.5, 1.5, 1.6, 2.3]}, "seebeck_mass_in_electron_masses": {"300 K": [0.73, 0.73, 0.76, 2.5], "600 K": [1.0, 1.1, 1.2, 2.4], "900 K": [1.7, 1.7, 1.8, 2.6]}, "highest_power_factor_over_relaxation_time_1e10_W_per_m_K2_s": {"300 K": 8.0, "600 K": 23, "900 K": 38}, "doping_at_that_power_factor_per_cm3": {"300 K": 1e+21, "600 K": 1e+21, "900 K": 1e+21}, "seebeck_coefficient_at_that_power_factor_microvolt_per_K": {"300 K": -72, "600 K": -128, "900 K": -175}, "with_a_coefficient_of_at_least_100_microvolt_per_K": {"highest_power_factor_over_relaxation_time_1e10_W_per_m_K2_s": {"300 K": 4.2}, "doping_at_that_power_factor_per_cm3": {"300 K": 5e+19}, "seebeck_coefficient_at_that_power_factor_microvolt_per_K": {"300 K": -144}}, "gap_of_these_bands_eV": 1.28}, "ground_state": {"method": "r²SCAN+rVV10", "program": "dft", "energy_above_hull_meV_per_atom": 0, "magnetic_order": "none"}, "notes_on_the_results": {"notes": ["HSE06's levels were calculated at every k-point. A rough fit to them, from r²SCAN's bands, served only to choose the first of those k-points.", "The bands have a gap of 1.28 eV, against a gap of 0.90 eV in r²SCAN with spin–orbit coupling.", "Within 0.3 eV of their bottom, the conduction bands have minima at the zone-boundary point k = (0, 1, 0) (one valley), at the zone-boundary point k = (1, 0, 0) (one valley, 0.18 eV higher), at a point near k = (0, 0.64, 0) (one valley, 0.24 eV higher) and at a point near k = (0, 0, 0.5) (2 valleys, 0.28 eV higher). Here k is in the reciprocal axes of the conventional cell. Valleys with a barrier of under 15 meV between them count as one. Where two bands cross, the interpolation can make the crossing look like a valley.", "The sums count the calculated bands' states within 1.2 eV of the band edges, with BoltzTraP2's limit on the Fermi function's argument (fd._FD_XMAX) set to 60. For the second set, our script finds the mean squared velocity at each energy in bins of 0.005 meV, on up to eight randomly shifted k-meshes.", "BoltzTraP2 interpolated the bands from 171 k-points that symmetry leaves distinct, and misses further points near the edges by about 3 meV. As a check, the sums were repeated with those further points in the interpolation, with other random shifts. That changes the given tables of Seebeck coefficients and conductivities by 2% or less, with a coefficient's size taken as at least 86 μV/K and at most 500.", "The undoped values hang on the gap, and the coefficient above all on the assumption that electrons and holes have the same relaxation time. At 600 and 900 K they hold only for a perfect crystal, since a real one's defects can outnumber so few carriers. At 300 K so few carriers cross the gap that they aren't given.", "The highest power factor is sought among the dopings of 10¹⁷ to 10²¹ per cm³ that give the coefficient the carriers' own sign, and leave the Fermi level within 0.5 eV of the gap. At 300, 600 and 900 K it is still rising at one of those limits. At 300 K its coefficient is under 100 μV/K in size, so the carriers' own conduction of heat would leave a poor thermoelectric.", "The remaining notes are on the crystal's structure and ground state.", "At its size, the gap in r²SCAN+rVV10 is typically 20 to 40% too narrow, by our tests, and can be under half the real one."]}, "run_times": {"this_property": ["r²SCAN single point, 2 runs (10 atoms): 7 s (32 k-points) and 10 s (147 k-points) on 4 vCPUs (AMD EPYC).", "r²SCAN single point with band energies, 2 runs (10 atoms, 32 k-points): 11 s (bands at 30 k-points) and 16 s (bands at 61 k-points) on 4 vCPUs (AMD EPYC).", "r²SCAN+SOC single point with band energies, 5 runs (10 atoms, 32 k-points): from 7 s (bands at 8 k-points) to 24 s (bands at 119 k-points) on 16 vCPUs (AMD EPYC), summing to 63 s.", "Gaussian-process model of a hybrid's correction to the bands, 4 runs: 1 to 2 s each on 4 vCPUs (AMD EPYC), summing to 5 s.", "HSE06+SOC single point with band energies, 3 runs (10 atoms, 3×3×3 k-mesh, light settings): from 51 s (bands at 16 k-points) to 69 s (bands at 20 k-points) on 16 vCPUs (AMD EPYC), summing to 3.0 min.", "HSE06+SOC single point with band energies, 3 runs (10 atoms, 3×3×3 k-mesh, light settings): from 78 s (bands at 8 k-points) to 18 min (bands at 188 k-points) on 16 vCPUs (Intel Xeon), summing to 22 min.", "BoltzTraP2, band interpolation and Boltzmann transport, 2 runs (10 atoms, 6 bands): 12 s (171 irreducible k-points) and 15 s (195 irreducible k-points) on 4 vCPUs (Intel Xeon).", "BoltzTraP2, band interpolation and search for valleys (10 atoms, 6 bands, 171 irreducible k-points): 4 s on 4 vCPUs (Intel Xeon).", "Together these used 7.0 vCPU-hours."]}}